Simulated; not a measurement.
{"formula": "C2H8NNaO6P2", "space_group": "P-1", "property": "point defect", "of": {"defect": "Cl on O's site", "site": ["O", "2i", 0.2413, 0.4721, 0.6332]}, "method": {"name": "HSE06 supercell at one k-point, with the atoms held where r²SCAN+rVV10 left them after a search in PBEsol, and corrected for its size", "program": "VASP 6.6.1, with our DFT code for the band gap and the permittivities, and pydefect 0.10.1 for the correction"}, "notes": ["Only the nearest neighbours are listed, so longer bonds may be left out.", "The remaining notes are on the crystal's structure and ground state.", "The gap in r²SCAN+rVV10 is typically 20 to 30% too narrow, by our tests."], "caution": "Some of these results are doubtful; see the notes after them.", "values": {"host_band_gap_eV": 7.23, "stable_charges": [1, -1], "transition_levels": [{"charges": "+1/-1", "above_valence_band_eV": 4.51, "below_conduction_band_eV": 2.72}]}, "structure": {"cell": {"a": 5.502, "b": 7.965, "c": 8.99, "alpha": 98.56, "beta": 101.96, "gamma": 101.45}, "sites": [["Na", "2i", 0.0506, 0.3711, 0.3499], ["C", "2i", 0.2536, 0.1966, 0.7687], ["C", "2i", 0.3002, 0.2928, 0.9362], ["P", "2i", 0.3483, 0.9878, 0.7675], ["P", "2i", 0.4044, 0.3437, 0.6532], ["O", "2i", 0.1703, 0.8855, 0.8591], ["O", "2i", 0.2413, 0.4721, 0.6332], ["O", "2i", 0.2728, 0.8823, 0.6045], ["O", "2i", 0.3138, 0.5941, 0.2754], ["O", "2i", 0.3485, 0.2223, 0.4852], ["O", "2i", 0.3742, 0.9749, 0.1481], ["N", "2i", 0.028, 0.844, 0.3009], ["H", "2i", 0.0824, 0.8962, 0.4183], ["H", "2i", 0.0983, 0.7314, 0.289], ["H", "2i", 0.1316, 0.9254, 0.2441], ["H", "2i", 0.23, 0.4118, 0.9389], ["H", "2i", 0.2014, 0.2111, 1.0031], ["H", "2i", 0.2473, 0.9162, 0.9757], ["H", "2i", 0.4998, 0.188, 0.4549], ["H", "2i", 0.5033, 0.328, 0.9927]], "relaxed_in": "r²SCAN+rVV10", "starting_structure": "a measured one from the Crystallography Open Database"}, "ground_state": {"method": "r²SCAN+rVV10", "program": "our DFT code", "energy_above_hull_meV_per_atom": 82, "magnetic_order": "none"}, "notes_on_the_results": {"notes": ["Charges from +3 to −1 were calculated, in a supercell of 120 atoms whose images lie 10.5 Å apart. There, at one mean-value k-point, away from Γ, VASP relaxed 18 defect structures with PBEsol, and then, with r²SCAN+rVV10, the best at each charge that the defect held. A relaxation stops, often at its first step in the second functional, once it is predicted to gain under 4 meV more in the first or 8 meV in the second, and that gain is counted. One that runs out of steps may have up to 50 meV left. The size correction (after Kumagai and Oba) uses a static permittivity of 3.8 to 5.0 by axis. Of three sites it is on the one that is lowest at a charge of +1, by 0.52 and 0.99 eV in PBEsol. Its other charges were started only there, and on another site its levels may differ. Of the six sites that O has, only three were calculated.", "VASP then ran HSE06 on three of the defect's structures and on the perfect cell, with the atoms held. Those are the states that were stable in r²SCAN or might become so, and the hybrid hasn't tested any other charge. The valence-band top is the perfect cell's highest level, moved by r²SCAN's step from its k-point to the true top, and the gap of 7.2 eV is HSE06's by our DFT code.", "As the Fermi level rises through the gap, the defect's charge goes from +1 to −1. (+1/−1) lies 4.51 eV above the valence-band top and 2.72 eV below the conduction-band bottom. It takes more than one electron at once (negative U), and there the charge 0 lies 0.39 eV higher.", "Counting from the valence-band top, the study from r²SCAN+rVV10's energies, in the same gap, has (+1/−1) at 4.42 eV.", "At a charge of +1, it has 1 P at 2.06 Å, where O had 1 P at 1.50 Å, and lies 0.4 Å off the site, and one Na atom has moved 0.7 Å away from the defect's site. At a charge of −1, it has 3 H at 2.24 to 2.64 Å and 1 Na at 2.58 Å, where O had 1 P at 1.50 Å and 1 Na at 2.24 Å (of which 1 P is now 2.90 Å away), and lies 1.1 Å off the site, and one O atom has moved 1.4 Å away from the defect's site.", "At a charge of −1, HSE06 leaves a force of 1.2 eV/Å, net of any in the perfect cell, on an atom, so that state might gain up to some tenths of an eV by relaxing.", "HSE06 often makes so wide a gap too narrow, by a few tenths of an eV or, in the widest, by over 2 eV, so levels may lie further from one edge or both than is given, and one just inside the true gap may be missed."], "on_the_method": {"known_error": "Twenty donors' levels were 0.13 eV from measured ones on average, but the eight deeper than 0.1 eV were 0.3 off and the worst 1.2."}}, "run_times": {"this_property": ["Our DFT code, r²SCAN single point, 2 runs (40 atoms): 6 s (24 k-points) and 15 s (112 k-points) on 16 vCPUs (AMD EPYC).", "Our DFT code, r²SCAN single point with band energies, 2 runs (40 atoms, 24 k-points): 11 s (bands at 15 k-points) and 19 s (bands at 112 k-points) on 16 vCPUs (AMD EPYC).", "Our DFT code, HSE06 single point with band energies (40 atoms, 16 k-points, bands at 1 k-point): 1.8 min on 16 vCPUs (AMD EPYC).", "Our DFT code, r²SCAN single point with band energies (40 atoms, 72 k-points, bands at 4 k-points): 13 s on 16 vCPUs (AMD EPYC).", "Our DFT code, r²SCAN DFPT Γ-point phonons, permittivity and Born charges with their ground state (40 atoms, 24 k-points, further k-points of its own for the field's response): 93 s on 16 vCPUs (AMD EPYC).", "pydefect, finite-size charge corrections, 22 runs: 2 to 3 s each on 4 vCPUs (AMD EPYC), summing to 56 s.", "Its runs, timed or not, include those on the perfect crystal, and the semilocal search for the defect's structures."]}}